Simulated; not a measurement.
{"material": "amorphous SiO₂/largely crystalline HfO₂ with an oxide layer of 50% Mo and 50% P", "family": "dipole layers between amorphous silica and largely crystalline hafnia", "design": {"dopant": "Mo", "codopant": "P", "share": 50}, "added_cations_1e14_per_cm2": {"Mo": 3.63, "P": 3.63}, "method": "Learned potentials made this structure. NEP89 quenched the two films, and PET-MAD relaxed them, and then, with every mass set to 25 u, melted the middle of the stack at 5000 K, held it at 3200 K for 4.5 ps, cooled it to 1400 K in 9 ps and then to 100 K, and relaxed it. r²SCAN at 500 eV (PAW, Γ point, dipole correction) then relaxed it for up to 12 steps, towards 0.12 eV/Å. Atoms tagged 0 stayed where the potentials put them, and those tagged 2 moved as one body. The undoped stacks' and crystalline oxides' values were calculated beforehand in the DFT code, with the same PAW files. A threshold shift is the vacuum step of a blank, which is the same stack with a layer of HfO₂, less this stack's. In trials with P alone, no chain of bonds joined the silica to the hafnia in 3 of 16 cells. The shift of such a cell is that of two separate faces with the oxide between them, and not of a bonded gate stack.", "check_against_measurements": "This method missed its check: for six elements, differences between mean shifts were 0.32 V off, where 0.25 was allowed and predicting no change gives 0.44. That supports a large change's direction, and not its size. The other quantities are unchecked. No measured shift was compared for Mo. No measured shift was compared for P.", "limits": "There is no silicon channel, gate metal or fixed charge, and the layer was put at the interface by hand. The potentials have no explicit long-range electrostatics. PET-MAD's energies favour large dipoles more than r²SCAN's do, so it probably exaggerates differences between layers. The slab's free faces can set its gap. The melt's height is fixed by an assumed volume for each oxide, which the added thickness mostly repeats.", "note": "This is one small glass. Its step scatters from glass to glass by 0.6 to 1.2 V, depending on the layer, so only the mean of many is a prediction. A state's shares are as the DFT code divides it among the atoms, and another division would give other shares.", "zero_of_the_shifts": "The blank only adds HfO₂ to HfO₂, which should shift nothing, yet its vacuum step lies 0.26 ± 0.05 V from that of the stack with no layer, for an unknown cause. So the zero of these shifts is unsure by about that much, and those from the blank were mostly more negative than the measured ones.", "threshold_shift_of_all_cells_V": {"mean": -0.335, "standard_error": 0.084, "cells": 124, "mean_from_the_stack_with_no_layer": -0.061}, "r2SCAN": {"vacuum_step_hafnia_less_silica_eV": -0.662, "slab_gap_eV": 2.687, "highest_filled_state_shares": {"O": 0.96, "Si": 0.0, "Hf": 0.04, "Mo": 0.0, "P": 0.0}, "lowest_empty_state_shares": {"O": 0.4, "Si": 0.01, "Hf": 0.0, "Mo": 0.59, "P": 0.01}, "threshold_shift_V": -0.961, "largest_force_left_eV_per_angstrom": 0.1, "dopants": {"Mo": {"effective_coordination_number": 3.67, "oxygen_bond_angstrom": 1.765, "share_of_its_oxygens_on_Si": 0.13, "share_of_its_oxygens_on_Hf": 0.27}, "P": {"effective_coordination_number": 3.91, "oxygen_bond_angstrom": 1.536, "share_of_its_oxygens_on_Si": 0.12, "share_of_its_oxygens_on_Hf": 0.69}}, "Si_O_Si_bridges": 46, "oxygens_on_one_Si": 4, "O_O_bonds": 0}, "structure_from_the_learned_potentials": {"cell_angstrom": [10.5, 10.5, 30.0], "elements": "O Si O Si O O O Si Si Si Si O O O O O O O Si O O O O O O O O Si Si O O O Si Si Si Si O O O O O Si O Si Si O O Si O O O Si Si Si O O Si O O O O O O O O O O Si Si O O Si O O O O Hf O Hf O Hf O O O O O O O Hf O O O O Hf O Hf Hf Hf Hf Hf O O O O O O O O Hf Hf O O O O O O O O Hf Hf O O Hf O Hf O O Hf O Hf O Hf O O Hf O Hf O Hf Hf O Hf O O O O Mo P O O O O P O O O O Mo O O P O O P O O O Mo O O O O Mo O", "tags": "111000110111011110001100110111010010110011110001111000000001000001000001122112111111121221121221221122221211112111222112122222222112112122121122111111111111111111111111111111", "positions_angstrom": [[8.857, 7.579, 12.003], [3.365, 2.16, 11.86], [6.509, 2.378, 9.759], [8.991, 2.382, 6.183], [5.299, 9.043, 7.083], [9.316, 6.219, 5.097], [2.416, 1.63, 13.053], [8.842, 1.038, 11.581], [4.609, 7.704, 7.665], [2.209, 4.779, 11.134], [6.274, 2.543, 11.366], [1.794, 9.803, 9.751], [9.418, 9.768, 7.445], [10.267, 1.483, 12.226], [7.102, 5.321, 9.511], [2.939, 6.194, 11.07], [4.483, 4.995, 9.385], [3.86, 3.095, 7.971], [1.38, 1.75, 6.542], [6.755, 5.609, 5.09], [3.21, 3.765, 11.881], [4.378, 7.749, 9.242], [10.026, 8.776, 5.096], [5.055, 3.831, 5.831], [6.022, 4.122, 11.532], [8.722, 1.058, 9.933], [8.08, 2.36, 7.537], [4.073, 7.301, 10.772], [9.952, 7.371, 10.77], [0.952, 7.616, 11.315], [10.437, 7.407, 7.295], [7.602, 1.955, 12.106], [5.292, 5.45, 5.763], [2.692, 6.386, 6.114], [2.525, 0.654, 9.197], [8.342, 5.941, 8.723], [5.475, 6.626, 11.218], [9.602, 6.031, 9.871], [0.071, 2.704, 6.456], [8.96, 0.892, 5.479], [1.959, 4.305, 9.592], [1.02, 0.807, 13.095], [0.771, 4.783, 11.885], [1.857, 8.991, 11.178], [9.948, 10.167, 5.947], [8.339, 5.241, 7.282], [8.464, 3.611, 5.264], [7.546, 1.516, 8.851], [8.608, 10.008, 12.147], [1.319, 9.937, 12.325], [4.949, 1.792, 11.95], [4.161, 2.634, 6.449], [5.199, 0.071, 7.597], [8.218, 5.172, 5.663], [0.951, 0.298, 5.944], [2.693, 2.35, 5.777], [10.4, 7.28, 5.664], [2.547, 5.174, 7.207], [3.906, 0.121, 8.576], [9.961, 8.701, 9.81], [8.208, 7.57, 8.564], [5.4, 6.366, 7.13], [3.919, 6.022, 5.08], [6.625, 0.3, 8.305], [1.715, 1.569, 8.106], [2.784, 1.596, 10.47], [4.995, 1.237, 6.471], [9.597, 8.398, 8.295], [3.162, 4.442, 8.535], [3.12, 7.67, 7.008], [1.366, 6.71, 5.263], [5.764, 5.239, 10.395], [8.123, 2.804, 20.484], [1.75, 9.727, 24.916], [1.752, 6.229, 24.92], [9.123, 9.793, 16.219], [4.25, 4.299, 20.783], [1.749, 2.727, 24.916], [6.663, 9.73, 19.472], [10.472, 6.254, 21.255], [4.059, 1.011, 20.71], [2.807, 2.915, 20.841], [5.264, 2.664, 21.335], [7.896, 6.289, 21.201], [2.811, 9.706, 20.96], [4.156, 4.48, 22.906], [8.856, 4.847, 13.498], [9.405, 4.485, 22.905], [2.901, 7.978, 24.491], [5.311, 9.745, 21.194], [0.366, 3.184, 14.366], [9.409, 7.977, 22.907], [3.839, 3.982, 18.585], [2.898, 0.978, 24.489], [6.676, 0.98, 23.103], [9.58, 6.858, 17.836], [0.315, 9.727, 23.386], [5.566, 6.229, 23.39], [4.003, 8.072, 20.764], [9.222, 8.015, 20.831], [9.402, 0.984, 22.904], [1.43, 4.48, 23.102], [9.442, 9.731, 24.854], [9.44, 2.732, 24.856], [8.087, 0.64, 18.994], [9.443, 6.229, 24.862], [7.912, 7.967, 19.112], [5.39, 8.048, 19.338], [1.306, 9.807, 19.509], [9.236, 4.69, 20.787], [6.68, 4.48, 23.1], [2.922, 6.452, 17.247], [6.041, 4.247, 19.514], [3.49, 6.069, 14.583], [4.152, 0.979, 22.906], [7.003, 6.229, 24.919], [4.193, 9.73, 24.864], [5.907, 3.231, 17.277], [7.175, 2.37, 18.759], [8.147, 0.98, 24.488], [2.355, 8.508, 15.013], [4.193, 6.227, 24.859], [8.152, 7.978, 24.49], [1.435, 7.978, 23.1], [2.898, 4.477, 24.49], [6.999, 2.731, 24.917], [6.683, 7.978, 23.102], [5.562, 2.73, 23.39], [7.001, 9.728, 24.917], [9.186, 0.994, 20.795], [0.083, 9.714, 21.256], [5.563, 9.728, 23.391], [0.096, 2.716, 21.268], [0.108, 0.97, 19.397], [0.313, 2.73, 23.387], [6.602, 9.557, 17.182], [8.15, 4.48, 24.49], [1.427, 0.978, 23.099], [1.341, 2.536, 19.493], [0.315, 6.23, 23.39], [5.214, 6.213, 21.22], [6.66, 6.397, 19.57], [4.158, 7.985, 22.909], [4.189, 2.729, 24.858], [0.844, 6.067, 14.493], [0.687, 0.422, 14.635], [6.98, 8.47, 15.847], [8.788, 8.756, 13.066], [0.339, 7.708, 16.382], [5.575, 1.015, 19.287], [0.938, 6.175, 18.636], [3.422, 8.609, 11.465], [10.079, 3.702, 17.605], [7.505, 8.712, 13.92], [0.857, 2.875, 17.407], [8.007, 9.721, 21.041], [10.353, 3.998, 19.161], [2.269, 6.838, 15.433], [10.004, 8.696, 13.919], [8.455, 5.507, 18.939], [5.237, 4.329, 18.072], [3.108, 6.094, 19.896], [8.759, 2.925, 17.548], [2.337, 6.666, 18.671], [5.504, 7.751, 15.533], [10.335, 8.349, 19.13], [2.64, 0.958, 19.213], [0.029, 4.658, 13.612], [5.563, 5.767, 17.733], [1.135, 10.055, 17.291], [8.022, 7.188, 16.48], [9.998, 4.998, 16.809], [0.277, 9.536, 15.859], [2.577, 8.172, 19.001]]}, "structure_after_r2SCAN": {"cell_angstrom": [10.5, 10.5, 30.0], "elements": "O Si O Si O O O Si Si Si Si O O O O O O O Si O O O O O O O O Si Si O O O Si Si Si Si O O O O O Si O Si Si O O Si O O O Si Si Si O O Si O O O O O O O O O O Si Si O O Si O O O O Hf O Hf O Hf O O O O O O O Hf O O O O Hf O Hf Hf Hf Hf Hf O O O O O O O O Hf Hf O O O O O O O O Hf Hf O O Hf O Hf O O Hf O Hf O Hf O O Hf O Hf O Hf Hf O Hf O O O O Mo P O O O O P O O O O Mo O O P O O P O O O Mo O O O O Mo O", "tags": "111000110111011110001100110111010010110011110001111000000001000001000001122112111111121221121221221122221211112111222112122222222112112122121122111111111111111111111111111111", "positions_angstrom": [[8.761, 7.596, 11.893], [3.341, 2.19, 11.859], [6.465, 2.381, 9.743], [8.991, 2.382, 6.183], [5.299, 9.043, 7.083], [9.316, 6.219, 5.097], [2.358, 1.698, 13.044], [8.829, 1.086, 11.499], [4.609, 7.704, 7.665], [2.178, 4.789, 11.101], [6.246, 2.554, 11.355], [1.792, 9.804, 9.744], [9.418, 9.768, 7.445], [10.261, 1.543, 12.099], [7.092, 5.346, 9.513], [2.876, 6.218, 10.994], [4.477, 4.999, 9.379], [3.86, 3.095, 7.971], [1.38, 1.75, 6.542], [6.755, 5.609, 5.09], [3.198, 3.797, 11.85], [4.383, 7.762, 9.24], [10.026, 8.776, 5.096], [5.055, 3.831, 5.831], [6.011, 4.133, 11.524], [8.725, 1.123, 9.867], [8.08, 2.36, 7.537], [4.04, 7.31, 10.762], [9.939, 7.38, 10.749], [0.908, 7.647, 11.364], [10.437, 7.407, 7.295], [7.589, 1.971, 12.067], [5.292, 5.45, 5.763], [2.692, 6.386, 6.114], [2.525, 0.656, 9.199], [8.342, 5.941, 8.723], [5.43, 6.625, 11.225], [9.617, 6.032, 9.847], [0.071, 2.704, 6.456], [8.96, 0.892, 5.479], [1.943, 4.285, 9.569], [0.962, 0.872, 13.028], [0.744, 4.793, 11.854], [1.834, 9.01, 11.183], [9.948, 10.167, 5.947], [8.339, 5.241, 7.282], [8.464, 3.611, 5.264], [7.517, 1.539, 8.834], [8.594, 10.038, 11.973], [1.316, 9.991, 12.304], [4.923, 1.815, 11.956], [4.161, 2.634, 6.449], [5.199, 0.071, 7.597], [8.218, 5.172, 5.663], [0.951, 0.298, 5.944], [2.693, 2.35, 5.777], [10.4, 7.28, 5.664], [2.547, 5.174, 7.207], [3.906, 0.121, 8.576], [9.985, 8.708, 9.792], [8.208, 7.57, 8.564], [5.4, 6.366, 7.13], [3.919, 6.022, 5.08], [6.625, 0.3, 8.305], [1.715, 1.569, 8.106], [2.78, 1.602, 10.47], [4.995, 1.237, 6.471], [9.597, 8.398, 8.295], [3.162, 4.442, 8.535], [3.12, 7.67, 7.008], [1.366, 6.71, 5.263], [5.751, 5.253, 10.395], [7.737, 2.914, 20.236], [1.351, 9.83, 24.685], [1.352, 6.332, 24.689], [8.793, 9.879, 15.941], [3.879, 4.404, 20.553], [1.349, 2.829, 24.685], [6.3, 9.835, 19.243], [10.089, 6.351, 21.014], [3.687, 1.108, 20.482], [2.422, 3.054, 20.586], [4.881, 2.769, 21.095], [7.501, 6.378, 20.959], [2.43, 9.791, 20.757], [3.756, 4.582, 22.676], [8.714, 4.879, 13.28], [9.005, 4.588, 22.674], [2.502, 8.081, 24.261], [4.926, 9.848, 20.96], [0.148, 3.226, 14.298], [9.009, 8.08, 22.676], [3.468, 4.107, 18.315], [2.498, 1.08, 24.258], [6.276, 1.083, 22.872], [9.245, 6.939, 17.606], [-0.084, 9.83, 23.156], [5.166, 6.332, 23.16], [3.637, 8.174, 20.537], [8.832, 8.11, 20.607], [9.002, 1.086, 22.673], [1.031, 4.582, 22.871], [9.042, 9.834, 24.624], [9.04, 2.834, 24.625], [7.716, 0.751, 18.768], [9.044, 6.332, 24.631], [7.536, 8.078, 18.891], [5.013, 8.16, 19.1], [0.926, 9.897, 19.326], [8.853, 4.795, 20.556], [6.28, 4.583, 22.87], [2.616, 6.587, 17.022], [5.672, 4.347, 19.265], [3.296, 6.432, 14.341], [3.752, 1.081, 22.675], [6.603, 6.331, 24.688], [3.793, 9.833, 24.633], [5.535, 3.331, 17.028], [6.796, 2.47, 18.517], [7.747, 1.082, 24.257], [2.013, 8.748, 14.894], [3.793, 6.329, 24.629], [7.752, 8.081, 24.259], [1.036, 8.081, 22.869], [2.498, 4.579, 24.259], [6.6, 2.834, 24.686], [6.283, 8.08, 22.871], [5.162, 2.833, 23.159], [6.602, 9.83, 24.686], [8.799, 1.104, 20.568], [-0.312, 9.81, 21.035], [5.164, 9.831, 23.16], [-0.295, 2.822, 21.033], [-0.269, 1.062, 19.185], [-0.087, 2.832, 23.156], [6.304, 9.698, 16.975], [7.75, 4.582, 24.259], [1.027, 1.081, 22.869], [0.959, 2.63, 19.26], [-0.085, 6.333, 23.16], [4.839, 6.323, 20.982], [6.282, 6.509, 19.318], [3.758, 8.087, 22.678], [3.79, 2.831, 24.628], [0.661, 6.12, 14.403], [0.463, 0.537, 14.523], [6.747, 8.657, 15.628], [8.674, 8.802, 12.915], [0.047, 7.815, 16.205], [5.198, 1.118, 19.059], [0.608, 6.245, 18.372], [3.396, 8.613, 11.469], [9.707, 3.788, 17.371], [7.361, 8.799, 13.694], [0.481, 2.958, 17.177], [7.62, 9.828, 20.816], [9.962, 4.091, 18.922], [2.032, 7.055, 15.24], [9.881, 8.743, 13.778], [8.098, 5.628, 18.704], [4.872, 4.435, 17.824], [2.753, 6.196, 19.661], [8.386, 3.019, 17.301], [1.991, 6.774, 18.442], [5.266, 8.009, 15.2], [9.977, 8.409, 18.923], [2.257, 1.052, 19.022], [-0.129, 4.692, 13.518], [5.214, 5.867, 17.478], [0.766, 10.175, 17.152], [7.696, 7.303, 16.257], [9.637, 5.077, 16.56], [-0.016, 9.632, 15.694], [2.203, 8.277, 18.77]]}, "run_times": ["melt and quench of 2 cells with the learned potential PET-MAD, 64 runs (174 atoms): 2,265 to 5,448 s each on 4 vCPUs (AMD EPYC, Intel Xeon).", "r²SCAN relaxation, 127 runs (174 atoms): 117 to 1,138 s each on 16 vCPUs (AMD EPYC, Intel Xeon).", "HSE06 single point, 4 runs (174 atoms): 547 to 857 s each on 16 vCPUs (AMD EPYC)."]}